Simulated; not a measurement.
{"formula": "LaTe0.233Bi0.767", "space_group": "Fm-3m", "property": "random alloy", "of": {"alloy": "LaTe1-xBix", "x": 0.767}, "method": {"name": "r²SCAN+rVV10 on a special quasirandom cell of 60 atoms, at 0 K and without the entropy of mixing", "program": "The DFT code, and icet 4.0 for the arrangement", "known_error": "We have no test on such alloys, and in our tests on eight alloys of two metals, the mixing energy missed the measured or fitted one by 17 meV per atom on average, and by 48 in Cu–Au."}, "notes": ["Neither end member was found to have moments, and the cell was calculated without spin.", "The distances are means over each shared site's 6 nearest atoms.", "The formation energy is relative to double hcp La, rhombohedral Bi and trigonal Te."], "caution": "Some of these results are doubtful; see the notes after them.", "structure": {"cell": {"a": 6.588}, "sites": [["La", "4a", 0, 0, 0], [{"Te": 0.233, "Bi": 0.767}, "4b", 0.5, 0.5, 0.5]], "relaxed_in": "r²SCAN+rVV10", "starting_structure": "one between the relaxed LaTe and LaBi, both begun in the structure of LaTe, which is a measured one from the Crystallography Open Database"}, "values": {"mixing_energy_meV_per_atom": -21.5, "interaction_parameter_eV_per_shared_site": -0.24, "formation_energy_eV_per_atom": -1.452, "density_g_per_cm3": 7.64, "volume_Å3_per_atom": 35.74, "volume_above_vegards_law_percent": 0.0, "mean_nearest_neighbour_distances_Å": {"La–Te": 3.31, "La–Bi": 3.29}}, "ground_state": {"method": "r²SCAN+rVV10", "program": "dft", "energy_above_hull_meV_per_atom": 4}, "notes_on_the_results": {"notes": ["By a learned potential, LaTe would distort in this structure and gain 3 meV per atom. Its energy and volume leave that out, while the alloy's cell was free to distort, so the mixing energy may be too low, and the departure from Vegard's law may be the distortion's.", "Among measured and predicted phases the hull is of La4Bi3Te (I4/mmm) and La6Bi5Te (C2/m), and lies 25 meV per atom below the end members in this structure, from which the mixing energy is taken.", "The mixing energy takes the end members on the cell's own k-points, and would be −21.4 meV per atom with them on their usual meshes. In our tests on small cells of metals, the k-points left errors of up to 4 meV per atom in the mixing energy.", "The structure is the supercell's average, in LaTe's symmetry, and the atoms lie up to 0.04 Å from its sites. A learned potential took the relaxation's first steps, and DFT finished it."]}, "run_times": {"this_property": ["r²SCAN+rVV10 single point, 8 runs: from 4 s (2 atoms, 5×5×5 k-mesh, spin-polarised) to 9 s (4 atoms, 512 k-points, spin-polarised, light settings) on 4 vCPUs (Intel Xeon), summing to 44 s.", "r²SCAN+rVV10 relaxation, 3 runs (2 atoms): from 9 s to 11 s (both of those: 11×11×11 k-mesh, spin-polarised, 4 steps) on 4 vCPUs (Intel Xeon), summing to 29 s.", "r²SCAN+rVV10 single point with band energies (2 atoms, 9×9×9 k-mesh, bands at 132 k-points): 5 s on 4 vCPUs (Intel Xeon).", "r²SCAN+rVV10 single point with density of states (2 atoms, 13×13×13 k-mesh): 6 s on 4 vCPUs (Intel Xeon).", "r²SCAN+rVV10+SOC single point with density of states (2 atoms, 13×13×13 k-mesh): 5 s on 16 vCPUs (Intel Xeon).", "The learned potential PET-MAD, first guess at the structure, which DFT may not use (2 atoms): 7 s on 4 vCPUs (AMD EPYC).", "r²SCAN+rVV10 single point, 4 runs (2 atoms): from 2 s (5×5×5 k-mesh, spin-polarised) to 4 s (9×9×9 k-mesh, spin-polarised, light settings) on 4 vCPUs (AMD EPYC), summing to 11 s.", "r²SCAN+rVV10 single point, 3 runs: from 8 s (2 atoms, 1,800 k-points) to 8.0 min (60 atoms, 60 k-points) on 16 vCPUs, summing to 8.3 min.", "r²SCAN+rVV10 relaxation, 2 runs (2 atoms): 4 s (11×11×11 k-mesh, 5 steps) and 4 s (14×14×14 k-mesh, 2 steps) on 4 vCPUs (AMD EPYC).", "r²SCAN+rVV10 relaxation (60 atoms, 3×3×3 k-mesh, 4 steps): 3.8 min on 16 vCPUs (Intel Xeon).", "r²SCAN+rVV10 single point with band energies, 3 runs (2 atoms, 9×9×9 k-mesh): from 3 s (bands at 5 k-points) to 4 s (bands at 332 k-points) on 4 vCPUs (AMD EPYC), summing to 11 s.", "The learned potential PET-MAD, relaxations of the shaken end members, with the choice of their supercell (60 atoms): 51 s on 4 vCPUs (AMD EPYC).", "icet and the learned potential PET-MAD, search for a special quasirandom structure, and its relaxation to start DFT from (60 atoms): 24 s on 4 vCPUs (AMD EPYC).", "Together these used 3.5 vCPU-hours.", "Of these, the runs added for a random alloy's supercell (methods run: r²SCAN+rVV10, a learned potential) used 3.4 vCPU-hours.", "A calculation may also rest on runs that weren't added for it.", "Its runs, timed or not, include those on its pure end members."]}}